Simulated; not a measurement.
{"formula": "EuCuScTe3", "space_group": "Cmcm", "property": "orbital make-up of the electronic states", "method": {"name": "r²SCAN+rVV10, with Löwdin's projections of the states", "program": "our DFT code", "known_error": "In our tests on 61 crystals, our DFT code and VASP agreed within 0.05 eV on a centre and 1 point on a share nine times in ten, but another choice of orbitals often changes a share by 10 to 60% of itself, and typically moves a centre by 0.1 eV, or by 0.3 for an early metal's d and 0.7 for a metal's p."}, "notes": ["Our DFT code projects the states on free atoms' orbitals, made orthogonal by Löwdin's method, and our own script averages over energy, so counts and shares are approximate.", "A shell's centre is the mean energy of the middle 80% of its filled states, over all its element's atoms, and its marks are the means around their 10% and 90% points. Its count includes its share of the bonds, so a formally empty shell has one too.", "Energies are from the valence-band top, and states are counted down to −12 eV, or −17 for Eu 5d, Sc 3d, Te 5s and Te 5p. A shell may have gaps between its marks, so its centre is a mean and needn't be a level. Weight in a distant band can pull a mark far out, and the centre too.", "The shares of the highest filled and the lowest empty state are means over any states that are degenerate with them. Those within 0.3 eV can differ, since a flatter band nearby can outweigh that state.", "The rest of the states lies in shells that aren't named, such as most elements' outer s, or in no orbital, as between the atoms. Most metals' empty p shells aren't projected on, so their neighbours' counts and shares take in part of that weight.", "The d shells of Eu and Sc are wide enough to take in part of the neighbours' states, so their weight in the filled states can be too high.", "These states are calculated without spin–orbit coupling, which would split Eu 4f and Te 5p, and could mix or swap the make-up of the band edges.", "The remaining notes are on the crystal's structure and ground state.", "r²SCAN can make the volume of a compound of divalent Eu 5% too small.", "r²SCAN puts europium's filled 4f states too high, so the real gap may be much wider than r²SCAN's.", "r²SCAN+rVV10 can choose the wrong magnetic order, or give one to a crystal that really has none."], "caution": "The crystal's structure or ground state is in some doubt; see the notes after the results.", "structure": {"cell": {"a": 4.211, "b": 14.063, "c": 10.856}, "sites": [["Eu", "4c", 0, 0.2423, 0.25], ["Cu", "4c", 0, 0.5302, 0.25], ["Sc", "4a", 0, 0, 0], ["Te", "4c", 0, 0.9206, 0.25], ["Te", "8f", 0, 0.3606, 0.5572]], "relaxed_in": "r²SCAN+rVV10", "starting_structure": "a calculated one from the Alexandria database"}, "values": {"filled_shells": {"Eu 5d": {"electrons_per_atom": 1.5, "centre_eV": null, "lower_mark_eV": null, "upper_mark_eV": -1.6}, "Eu 4f": {"electrons_per_atom": 6.9, "centre_eV": -0.2, "lower_mark_eV": -0.3, "upper_mark_eV": -0.1}, "Cu 3d": {"electrons_per_atom": 9.8, "centre_eV": -3.05, "lower_mark_eV": -4.1, "upper_mark_eV": -1.8}, "Sc 3d": {"electrons_per_atom": 1.7, "centre_eV": -3.09, "lower_mark_eV": null, "upper_mark_eV": -1.4}, "Te 5s": {"electrons_per_atom": 1.7, "centre_eV": -11.84, "lower_mark_eV": -12.4, "upper_mark_eV": -10.0}, "Te 5p": {"electrons_per_atom": 4.6, "centre_eV": -3.43, "lower_mark_eV": -5.2, "upper_mark_eV": -1.6}}, "shares_within_0.3_eV_of_the_valence_band_top_percent": {"Eu 4f": 97, "Te 5p": 1, "Sc 3d": 1}, "shares_within_0.3_eV_of_the_conduction_band_bottom_percent": {"Sc 3d": 56, "Eu 5d": 17, "Eu 4f": 10, "Te 5p": 7, "Cu 3d": 2, "the rest": 6}, "shares_of_the_highest_filled_state_percent": {"Eu 4f": 67, "Te 5p": 28, "Cu 3d": 4, "the rest": 1}, "shares_of_the_lowest_empty_state_percent": {"Eu 4f": 35, "Sc 3d": 34, "Eu 5d": 17, "Te 5p": 6, "Cu 3d": 3, "Te 5s": 1, "the rest": 5}, "other_spins_edge_below_the_valence_band_top_eV": 0.38, "other_spins_edge_above_the_conduction_band_bottom_eV": 0.01, "top_and_bottom_have_opposite_spins": false}, "ground_state": {"method": "r²SCAN+rVV10", "program": "our DFT code", "energy_above_hull_meV_per_atom": 0, "magnetic_order": "ferromagnetic", "kind_of_order_is_decided_in_this_method": false}, "notes_on_the_results": {"notes": ["Part of Eu 5d lies far down, among the s bands, which pull its lower mark down to −11.8 eV, and can pull its centre too, which comes out at −4.65 eV, so neither is given as a value.", "Part of Sc 3d lies far down, among the s bands, which pull its lower mark down to −7.6 eV, so that isn't given as a value.", "The remaining notes are on the crystal's structure and ground state.", "The magnetic order is undecided, since the lowest states are too close to rank with confidence."]}, "run_times": {"this_property": ["Our DFT code, r²SCAN+rVV10 single point with density of states (12 atoms, 324 k-points, 980-point k-mesh for the density of states, spin-polarised): 3.5 min on 16 vCPUs (Intel Xeon)."]}}